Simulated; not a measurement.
{"formula": "Sr2NbO3N", "space_group": "Cmcm", "property": "surface energy and band edges", "of": {"face": "(1 0 0)", "termination": "O, with Sr at 0.21 Å beneath it as cut"}, "method": {"name": "r²SCAN on a slab, with HSE06 for the band edges that are marked so", "program": "dft", "known_error": "In our tests on ten faces, ionisation energies were on average 0.4 eV off in HSE06 and 0.8 in r²SCAN, and up to 1.1 and 1.7 too low (MgO), and seven faces' affinities 0.3 and 0.4 eV off on average, and up to 0.9 and 1.2; the surface energy is untested."}, "notes": ["The cut breaks 12.1 Sr–O (2.45 Å) bonds per nm², for the two new faces together.", "The slab is bare and stoichiometric. A learned potential (PET-OMat) chose its cut and starting positions, from which r²SCAN relaxed it, with its middle held. A reconstruction may have been missed."], "structure": {"cell": {"a": 12.493, "b": 5.794, "c": 5.724}, "sites": [["Sr", "8g", 0.144, 0.2265, 0.25], ["Nb", "4c", 0, 0.7305, 0.25], ["O", "4a", 0, 0, 0], ["O", "8g", 0.1609, 0.7747, 0.25], ["N", "4b", 0, 0.5, 0]], "relaxed_in": "r²SCAN", "starting_structure": "a calculated one from the Open Quantum Materials Database", "slab": {"atoms": 42, "thickness_A": 18.7, "surface_cell": {"a": 5.72, "b": 5.79, "gamma": 90.0}}}, "values": {"surface_energy_J_per_m2": 0.76, "ionisation_energy_eV": 2.98, "electron_affinity_eV": 2.02, "ionisation_energy_hse06_eV": 3.4, "electron_affinity_hse06_eV": 1.88, "gap_at_face_eV": 0.97, "tensile_surface_stress_averaged_over_directions_N_per_m": 0.7, "outer_atoms_move_out_from_slab_middle_A": {"O": -0.03}}, "ground_state": {"method": "r²SCAN", "program": "dft", "energy_above_hull_meV_per_atom": 0, "magnetic_order": "none"}, "notes_on_the_results": {"notes": ["The remaining notes are on the crystal's structure and ground state.", "At its size, the gap in r²SCAN is typically 20 to 40% too narrow, by our tests, and can be under half the real one."]}, "run_times": {"this_property": ["The learned potential PET-OMat, first guess at the structure, which DFT may not use (14 atoms): 9 s on 4 vCPUs (AMD EPYC).", "The learned potential PET-OMat, screening and relaxations of candidate slabs, 3 runs (at most 128 atoms): from 75 s (1 face) to 7.3 min (13 faces) on 16 vCPUs (AMD EPYC), summing to 10 min.", "r²SCAN relaxation in a fixed cell, 6 runs (cell with vacuum): from 16 s (28 atoms, 16 k-points, 5 steps) to 84 s (84 atoms, 8 k-points, 10 steps) on 16 vCPUs (AMD EPYC), summing to 4.2 min.", "r²SCAN single point, 5 runs: from 17 s (14 atoms, 150 k-points) to 25 s (28 atoms, 9 k-points, cell with vacuum) on 4 vCPUs (AMD EPYC), summing to 1.7 min.", "r²SCAN single point, 7 runs: from 12 s (28 atoms, 90 k-points) to 51 s (84 atoms, 15 k-points, cell with vacuum) on 16 vCPUs (AMD EPYC), summing to 2.9 min.", "r²SCAN single point with band energies, 3 runs (cell with vacuum): from 34 s (42 atoms, 25 k-points, bands at 28 k-points) to 79 s (84 atoms, 15 k-points, bands at 18 k-points) on 16 vCPUs (AMD EPYC), summing to 3.0 min.", "r²SCAN single point with band energies (14 atoms, 90 k-points, bands at 1 k-point): 11 s on 4 vCPUs (AMD EPYC).", "HSE06 single point with band energies (14 atoms, 90 k-points, bands at 1 k-point): 29 s on 16 vCPUs (AMD EPYC).", "HSE06 single point, 3 runs (cell with vacuum): from 21 s (28 atoms, 9 k-points) to 1.7 min (56 atoms, 6 k-points) on 16 vCPUs (AMD EPYC), summing to 2.7 min.", "Together these used 6.4 vCPU-hours.", "These runs were for 3 cuts of its faces together."]}}